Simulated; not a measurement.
{"formula": "Ta3N5", "space_group": "Cmcm", "property": "the optical frequencies, with the atoms that move in each", "method": {"name": "lattice dynamics at Γ, starting from the crystal as relaxed in r²SCAN-L", "program": "VASP 6.6.1", "run_in": "r²SCAN-L", "as_run": ["VASP calculated the vibrations at Γ from displacements in r²SCAN-L, for the relaxed crystal."], "in_general": "The harmonic frequencies at the zone centre of the primitive cell are calculated in the ground state's own method and magnetic order, for a metal or an insulator. They leave out the longitudinal shift, anharmonicity and the rest of the zone, so they can't show that a crystal is stable. Against 15 or more crystals' measurements, r²SCAN's and HSE06's highest frequency was typically 2 or 3% off, more if soft. Our DFT code gives the force constants, or VASP the forces on displaced atoms, from which our own scripts take them. The scripts impose the crystal's symmetry and the acoustic sum rule, and find the modes."}, "notes": ["VASP calculated the vibrations at Γ from displacements in r²SCAN-L, for the relaxed crystal."], "values": {"lowest_optical_vibration_at_Γ_in_cm⁻¹": 84, "highest_vibration_at_Γ_without_the_longitudinal_shift_in_cm⁻¹": 882}, "structure": {"cell": {"a": 3.886, "b": 10.293, "c": 10.322}, "sites": [["Ta", "4c", 0, 0.1967, 0.25], ["Ta", "8f", 0, 0.1334, 0.5601], ["N", "4c", 0, 0.7631, 0.25], ["N", "8f", 0, 0.047, 0.1189], ["N", "8f", 0, 0.3081, 0.0739]], "relaxed_in": "r²SCAN-L", "starting_structure": "a measured one from the Crystallography Open Database"}, "notes_on_the_results": {"notes": ["Optical vibrations at Γ in cm⁻¹, each with the element that has the largest share of its kinetic energy: 84 (93% Ta), 86 (96% Ta), 88 (93% Ta), 96 (99% Ta), 100 (97% Ta), 116 (99% Ta), 118 (99% Ta), 123 (98% Ta), 136 (99% Ta), 153 (94% Ta), 166 (91% Ta), 180 (97% Ta), 183 (100% N), 195 (94% Ta), 227 (97% Ta), 243 (96% N), 263 (86% N), 264 (97% Ta), 275 (95% N), 297 (94% N), 309 (91% N), 312 (95% N), 388 (95% N), 396 (96% N), 454 (94% N), 459 (95% N), 489 (98% N), 500 (98% N), 505 (96% N), 511 (100% N), 531 (98% N), 534 (97% N), 542 (97% N), 571 (99% N), 578 (98% N), 593 (99% N), 598 (100% N), 676 (96% N), 681 (99% N), 689 (99% N), 729 (99% N), 768 (99% N), 838 (98% N), 853 (99% N), 882 (100% N). In a polar crystal these are the transverse frequencies.", "Each element's frequency in cm⁻¹, if one of its atoms moved in every primitive cell, all in step, with the other atoms held, as a root mean square over sites and directions: Ta 169 and N 549. That leaves out the forces between an atom and its own copies, the nearest 3.9 Å away, so an atom that moved alone could be far faster. The root mean square of all the frequencies at Γ, with the three acoustic ones as zero, is 446 cm⁻¹."]}, "run_times": {"this_calculation": ["VASP, r²SCAN-L forces in one displaced cell for Γ phonons, 20 runs (16 atoms, 80 k-points): 5.4 to 36 min each on 16 vCPUs, summing to 5.5 h."]}}